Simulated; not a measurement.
{"formula": "HfO2", "space_group": "Pca2_1", "property": "point defect", "of": {"defect": "Ca on Hf's site"}, "method": {"name": "r²SCAN supercell at one k-point, searched from several starting structures in PBEsol, relaxed in VASP, given its energies by single points in our DFT code, corrected for its size, and set against HSE06's band edges, with VASP's changes of energy in a larger supercell of 192 atoms", "program": "VASP 6.6.1 for the supercells' structures, with our DFT code for their energies, our DFT code for the band edges and the permittivity, and pydefect 0.10.1 for the correction", "known_error": "This sort of defect wasn't checked systematically, but donors' levels deeper than 0.1 eV were 0.4 eV from measured ones on average, and anion vacancies' 0.6 eV, and localised holes were up to 0.8 eV too deep; formation energies were 0.5 eV off for Schottky and Frenkel pairs, nearly all in halides, and a like calculation of neutral oxygen vacancies was 0.8 eV off; those tests had no larger supercell. All those tests but the oxygen vacancies' had VASP's energies for the supercells, and not our DFT code's. The cells weren't relaxed again in our DFT code, which would usually change the energies only slightly. A capture's relaxation and emission peak are more sensitive to that."}, "notes": ["Charges from 0 to −2 were calculated, in a supercell of 96 atoms whose images lie 10.5 Å apart. There, at one mean-value k-point, away from Γ, VASP relaxed 27 defect structures with PBEsol, and then, with r²SCAN, the best at each charge that the defect held. A relaxation stops, often at its first step in the second functional, once it is predicted to gain under 4 meV more in the first or 8 meV in the second, and that gain is counted. One that runs out of steps may have up to 50 meV left. The size correction (after Kumagai and Oba) uses a static permittivity of 19 to 24 by axis.", "The remaining notes are on the crystal's structure and ground state.", "The gap in r²SCAN is typically 20 to 30% too narrow, by our tests."], "caution": "Some of these results are doubtful; see the notes after them.", "values": {"host_band_gap_eV": 6.08, "stable_charges": [0, -1, -2], "further_charges_may_be_stable": true, "transition_levels": [{"charges": "0/-1", "above_valence_band_eV": null, "below_conduction_band_eV": null}, {"charges": "-1/-2", "above_valence_band_eV": 1.12, "below_conduction_band_eV": 4.96, "kind": "hole localised at the defect"}], "formation_energy_with_fermi_level_at_valence_band_top_eV": {"0": 3.82, "-1": 4.59, "-2": 5.71}, "formation_energy_with_fermi_level_in_mid_gap_eV": -0.38, "growth_for_these_energies": {"favours_the_defect": "most", "chemical_potentials_from_elements_at_0_K_eV": {"Ca": -5.94, "Hf": -9.14}, "in_equilibrium_with": ["O₂ gas at 1000 K and 1 bar", "solid Ca₂Hf₇O₁₆ from the Materials Project"]}, "unpaired_electrons": {"0": 0, "-1": 1, "-2": 0}, "capture_of_a_carrier": {"charge_before": -1, "captures": "electron", "zero_phonon_line_eV": 4.96, "relaxation_energy_eV": 1.15, "mean_phonon_energy_meV": 52, "huang_rhys_factor": 22.0, "classical_barrier_to_nonradiative_capture_eV": 3.15, "emission_peak_if_radiative_eV": 3.81, "emission_width_at_300_K_eV": 0.66}}, "structure": {"cell": {"a": 5.247, "b": 5.031, "c": 5.06}, "sites": [["Hf", "4a", 0.0325, 0.233, 0], ["O", "4a", 0.133, 0.43, 0.3602], ["O", "4a", 0.2321, 0.9611, 0.7499]], "relaxed_in": "r²SCAN", "starting_structure": "a calculated one from the Materials Project"}, "ground_state": {"method": "r²SCAN", "program": "our DFT code", "energy_above_hull_meV_per_atom": 20, "magnetic_order": "none"}, "notes_on_the_results": {"notes": ["Aligned by the mean electrostatic potential, HSE06's valence-band top lies 0.71 eV below r²SCAN's, and its conduction-band bottom 0.47 eV above r²SCAN's, whose gap is 4.90 eV with the supercell's settings. These values leave out spin–orbit coupling, which narrows the ground state's gap by 0.05 eV. Unless it is said below, a deep level stays put while those edges move, so its depth changes by that edge's shift.", "The formation energies and levels are from single points in our DFT code with r²SCAN, at the same k-point, on the structures that VASP relaxed: the perfect cell's and the defect's at charges of 0, −1 and −2, and also as the trapped hole distorts it. The elements' energies are our DFT code's too, as the chemical potentials are. The structures, the spins, the orbitals that decide which states count, the changes in the larger supercell and the relaxation that follows a capture are VASP's. So are r²SCAN's own gap and band edges above, and the energy by which the perfect crystal traps a carrier, which therefore compares only roughly with the energies here.", "With r²SCAN, VASP also relaxed the states that are stable or nearly so in a larger supercell, of 192 atoms whose images lie 14.3 Å apart, and corrected them likewise. That changed their energies by −0.04 eV at 0, 0.00 eV at −1 with the hole trapped and −0.02 eV at −2. The results include those changes, while the structures, the relaxation that follows a capture and any other state's energy are the first cell's. Counting from the valence-band top, the first cell alone gave (0/−1) unsettled at 0.73 eV; (−1/−2) at 1.14 eV.", "The level (0/−1) isn't settled, since if the localised hole comes out too deep, it comes out too near the valence band. The crossing (0/−2) doesn't depend on that, and lies 0.95 eV above the valence-band top. At the level (−1/−2) the hole is localised on a single O (one with 1 Ca and 2 Hf neighbours). Its energy is taken from the orbital that it empties, in the distorted cell with that orbital filled, since r²SCAN would spread it out, and moves with the valence-band top from r²SCAN to HSE06.", "At a charge of −2, it has 7 O at 2.20 to 2.41 Å, where Hf had 7 O at 2.03 to 2.24 Å. At a charge of 0, it has 7 O at 2.13 to 2.36 Å, where Hf had 7 O at 2.03 to 2.24 Å, and one O atom has moved 0.9 Å off its site, and two O have formed a bond of 1.51 Å. At a charge of −1 the defect has the localised hole. 70% of its orbital is on one O, with 9% on another O nearby. The first O's 2 bonds to Hf, of 2.01 Å, lengthen by 0.14 Å, and its bond to Ca, of 2.20 Å, lengthens by 0.04 Å.", "At a charge of −1 the defect can capture an electron from the conduction-band bottom, which frees 4.96 eV. The atoms then move, by 2.7 amu^½ Å in mass-weighted distance, and give 1.15 eV to phonons, so the emission peaks at 3.81 eV. Of that relaxation, 0.33 eV is the correction for the cell's size, mostly for the ions' polarisation beyond it. The motion and its forces are only those within the cell. By the forces that set off that motion, the phonons' mean energy is 52 meV, and so the Huang–Rhys factor is 22. That makes the band 0.58 eV wide at half its height in the cold, and 0.66 eV at 300 K. The two states' parabolas cross 3.1 eV up, which is the classical barrier to capture without light. Any error in HSE06's gap passes into these energies. Stiff modes rule the phonons' mean energy, so the Huang–Rhys factor is a lower bound. The electron is taken from its band's edge, though by this method it first traps itself in this crystal, by 0.36 eV, which would lower the zero-phonon line by as much. In our tests in GaN, this method's emission peaks were 0.15 to 0.9 eV too low.", "No run was made at a positive charge, since the search stops where PBEsol shows no level of the defect's own for more holes, so such a state isn't ruled out.", "By this method a hole also traps itself in the perfect crystal, by 0.57 eV, so no more than the rest of its depth binds it to the defect.", "These numbers aren't settled, and are only for information. Counted from the valence-band top, the runs put the level (0/−1) at 0.77 eV.", "O₂ is taken as no richer than at 1000 K and 1 bar, and all else is at 0 K. With the Fermi level less than 3.23 eV below the conduction-band bottom its energy is below zero, so it would form until it had pushed the Fermi level back.", "The charge −1 is stable by only 0.18 eV, which is within this method's error, so it may not be stable at all. This Ca has no valence electron left to give once the defect's charge is −2, so at 0 the further holes are on the host's atoms. Only the nearest neighbours are listed, so longer bonds may be left out. HSE06 often makes so wide a gap too narrow, by a few tenths of an eV or, in the widest, by over 2 eV, so levels may lie further from one edge or both than is given, and one just inside the true gap may be missed. The edges' error also passes into the formation energies of charged states, and of those with a shallow or localised carrier.", "The functionals r²SCAN, HSE06 and DD-RSH-CAM agree that this defect can turn negative (an acceptor level), but not on its charges: in r²SCAN it is stable at a charge of 0, −1 and −2; in HSE06 and DD-RSH-CAM at 0 and −2. A level counts here however deep it is, and needn't dope the crystal. Further charges may be stable in each. The one level that can be compared is (0/−2): HSE06 and DD-RSH-CAM put it 17% and 25% of the way up their gaps, and differ by 8% of the gap. Levels that aren't settled in r²SCAN are left out of this comparison, and the functionals may differ more on those. These results aren't independent: each hybrid starts from r²SCAN's structures and spins and tries no other charge, and r²SCAN takes HSE06's band edges. The programs differ too, since r²SCAN's energies are our DFT code's and a hybrid's are VASP's, which can account for part of any disagreement. In r²SCAN, the two programs put this defect's levels up to 0.07 eV apart, or 1.2% of the gap.", "The remaining notes are on the crystal's structure and ground state.", "The crystal lies 20 meV per atom above another structure of this formula, a measured one (COD 1528988) in space group P2_1/c."]}, "run_times": {"this_property": ["Our DFT code, r²SCAN single point, 6 runs: from 13 s (12 atoms, 96 k-points) to 4.5 min (96 atoms, 1 k-point, spin-polarised, charged cell) on 4 vCPUs, summing to 11 min.", "Our DFT code, HSE06 single point with band energies (12 atoms, 36 k-points, bands at 10 k-points): 60 s on 16 vCPUs (AMD EPYC).", "Our DFT code, r²SCAN single point with band energies, 2 runs (12 atoms, 128 k-points): 17 s (bands at 4 k-points) and 42 s (bands at 18 k-points) on 4 vCPUs.", "Our DFT code, r²SCAN DFPT Γ-point phonons, permittivity and Born charges with their ground state (12 atoms, 96 k-points, further k-points of its own for the field's response): 32 s on 16 vCPUs (AMD EPYC).", "pydefect, finite-size charge corrections, 21 runs: 2 to 6 s each on 4 vCPUs (AMD EPYC), summing to 75 s.", "Its runs, timed or not, include those on the perfect crystal, and any on an element, but not those behind its hull of competing phases."]}}